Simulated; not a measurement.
{"series": "Permittivity and gap: perovskite KTaO₃, as a (001) film under biaxial strain", "what_changes": "the strain", "about": "These values are gathered from the members' own records, and the series may have further members that aren't given here. A pair of members is compared in the methods that have both. The methods disagree on it if two put it in opposite orders, each by more than any stated margin, and it's otherwise too close to tell if one is within that margin. Signs are counted likewise. A percentage is null where the mean size is within the margin. Agreement between methods doesn't show that they're right.", "quantities": [{"quantity": "1000 over the static permittivity normal to the film", "methods_and_checks": ["DFT in VASP at 0 K, in small ordered cells, from structures that the learned potential PET-MAD proposed. Each functional has its own relaxations. A ferroelectric cell's permittivity is that of one frozen domain. So a dopant or strain that makes it more polar can lower it here, and yet raise it at room temperature, by bringing the Curie point nearer. No such permittivity has a check against measurements. Of the checks against measurements that bear on such cells, r²SCAN+rVV10 passed 2 and missed 3, as the members' records say. "]}, {"quantity": "1000 over the mean static permittivity", "methods_and_checks": ["DFT in VASP at 0 K, in small ordered cells, from structures that the learned potential PET-MAD proposed. Each functional has its own relaxations. A ferroelectric cell's permittivity is that of one frozen domain. So a dopant or strain that makes it more polar can lower it here, and yet raise it at room temperature, by bringing the Curie point nearer. No such permittivity has a check against measurements. Of the checks against measurements that bear on such cells, r²SCAN+rVV10 passed 2 and missed 3, as the members' records say. "]}, {"quantity": "the permittivity between fields of ±1 MV/cm normal to the film", "methods_and_checks": ["DFT in VASP at 0 K, in small ordered cells, from structures that the learned potential PET-MAD proposed. Each functional has its own relaxations. Of the checks against measurements that bear on such cells, r²SCAN+rVV10 passed none and missed 1, as the members' records say."]}, {"quantity": "the gap, in eV", "methods_and_checks": ["DFT in VASP at 0 K, in small ordered cells, from structures that the learned potential PET-MAD proposed. Each functional has its own relaxations, but for the hybrids and any G₀W₀, which are on the r²SCAN+rVV10 structures. Of the checks against measurements that bear on such cells, HSE06 passed 1 and missed none, as the members' records say."], "agreement": {"margin": 0.02, "all methods": {"on_each_pair's_order": {"agree": 17, "disagree": 2, "too_close_to_tell": 2}}, "PBEsol against r²SCAN+rVV10": {"on_each_pair's_order": {"agree": 19, "disagree": 0, "too_close_to_tell": 2}, "mean_difference": -0.496, "mean_absolute_difference_as_percent_of_the_mean_size": 17.8}, "LDA against r²SCAN+rVV10": {"on_each_pair's_order": {"agree": 17, "disagree": 0, "too_close_to_tell": 4}, "mean_difference": -0.537, "mean_absolute_difference_as_percent_of_the_mean_size": 19.3}, "HSE06 against r²SCAN+rVV10": {"on_each_pair's_order": {"agree": 19, "disagree": 0, "too_close_to_tell": 2}, "mean_difference": 0.97, "mean_absolute_difference_as_percent_of_the_mean_size": 34.8}, "dielectric-dependent hybrid against r²SCAN+rVV10": {"on_each_pair's_order": {"agree": 19, "disagree": 0, "too_close_to_tell": 2}, "mean_difference": 1.24, "mean_absolute_difference_as_percent_of_the_mean_size": 44.4}}}]}